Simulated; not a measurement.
{"title": "Diffusion of Au through hexagonal MoC, by C vacancies", "series": ["Au in conducting carbides, on a non-metal's site", "Guests in hexagonal MoC, on the C site"], "method": "Plane-wave PAW DFT in our DFT code, in a neutral periodic cell of the ideal crystal, of fixed size, at 0 K, with no zero-point energy or spin–orbit coupling. The learned potential PET-OMat-S 1.0 proposed starting structures, and gives none of the values. r²SCAN relaxed them with quicker settings: a 2×2×2 k-mesh, a smearing of 0.2 eV, coarser grids, larger cores for a host's late metals, and plane waves that fade out around 390 eV. r²SCAN's energies are single points at those structures, on a 6×6×6 mesh (interpolated from a coarser one) with that cutoff at 450 eV and a search for lower electronic and magnetic states, and are extrapolated from a smearing of 0.1 eV to none. PBEsol, RPBE and optB86b-vdW gave single points on the coarse mesh, with spin only where r²SCAN has moments and with those structures stretched to each one's own lattice, and take r²SCAN's correction for the mesh.", "search": "The potential found 11 forms and tried 74 paths between them. r²SCAN then made 11 relaxations, screened the saddles that could matter by single points, and made 6 climbing-image elastic bands, from bent starts. No saddle's vibrations were calculated. The search allows one vacancy, within 5.1 Å of the guest, and at most one host atom on a wrong site, so it leaves out clusters of vacancies. This is diffusion through the perfect lattice, while in a real film grain boundaries are often much faster.", "definitions": "The migration barrier is the highest saddle of the lowest path found on which the guest can travel without end, over the defect's lowest form. The pair has to travel as a whole, so the vacancy must also get round the guest, or leave it and come back. A binding energy is positive where the two attract. The activation energies are the highest saddle over the lone guest on its site, with and without the cost of making the vacancy, and hold at low temperature while few guests are paired. But where a vacancy costs less than the binding energy, most guests on these sites are paired in equilibrium, so the one with equilibrium vacancies counts from the pair, and equals the migration barrier. Clusters aren't allowed for. A guest that prefers another sort of site has to pay that difference too. A removed host atom goes to a reservoir at either of two limits. Each is where the host meets that pure element (body-centred cubic Mo; diamond) or, if that comes first, where the other element's vacancies cost nothing. Each method has its own limits, which are named as in r²SCAN. These are outer bounds, which ignore antisites, the host's other compounds and any that the guest would form. A relaxation volume is by how much the defect would swell the crystal at a fixed shape (which the bulk modulus also assumes), and directions are on the conventional cell's three axes.", "known_errors": "Against measurements, the main method's activation energies with equilibrium vacancies, taken at a pure element's chemical potential or midway between the two and not at these records' narrower limits, were 51% off on average (2.25 eV, and at worst 101% too high, for Mo in MoSi₂) for 10 cases in TiC, ZrC, NbC, NiAl, MoSi₂, TiSi₂, CoSi₂ and TiN, and 9 were too high. That misses our mark for the values. The other functionals erred alike. The cell's size and the search's limits explain a part. The rest, which wasn't tested, is probably that real samples are off stoichiometry, and diffuse by clusters of defects or along boundaries. So diffusion in a real film may be many decades faster. The barrier wasn't checked apart from the other terms. In tests, a final mesh 1.6 times as dense moved 9 barriers by 0.01 eV on average (0.4% of their size, and 0.03 eV at most), and 21 vacancies' formation energies by 0.03 eV on average (1.4% of their size, and 0.13 eV at most). Cells of twice the size moved 14 barriers by 0.09 eV on average (3.0% of their size, and 0.39 eV at most), and 12 vacancies' formation energies by 0.07 eV on average (2.3% of their size, and 0.29 eV at most). VASP in our DFT code's place moved 7 barriers by 0.01 eV on average (0.3% of their size, and 0.02 eV at most), and 4 vacancies' formation energies by 0.01 eV on average (0.3% of their size, and 0.02 eV at most). The search can miss a lower path or form. Of 53 routes that a test searched again, twice as hard and with other potentials, 4 ended with a saddle or a resting form over 0.1 eV lower, and 2 with one that much higher, by up to 23% of the barrier. Binding energies are less sure in proportion. The denser mesh moved 7 of them by 0.03 eV on average (9% of their size, and 0.06 eV at most), and the larger cells moved 10 by 0.04 eV (10%, and 0.14 eV at most).", "doubts": ["Some of these results are doubtful; see the notes after them."], "host": {"name": "hexagonal MoC", "structure": "WC type", "space_group": "P-6m2 (187)", "r²SCAN lattice constants, Å": [2.912, 2.912, 2.817], "r²SCAN bulk modulus, GPa": 365, "supercell": "128 sites, at least 11.27 Å from their images", "formation energy, eV per atom": {"r²SCAN": -0.21, "PBEsol": -0.23, "RPBE": -0.18, "optB86b-vdW": -0.23}, "r²SCAN mean Bader charges, e": {"Mo": 1.34, "C": -1.34}, "r²SCAN chemical potentials, in eV from the pure elements'": {"Mo-rich": {"Mo": 0.0, "C": -0.43}, "C-rich": {"Mo": -0.43, "C": 0.0}}}, "values": {"migration barrier, eV": {"r²SCAN": 3.26, "PBEsol": 3.0, "RPBE": 2.85, "optB86b-vdW": 3.03}, "vacancy's formation energy, eV": {"against pure C": {"r²SCAN": 2.1, "PBEsol": 2.12, "RPBE": 1.87, "optB86b-vdW": 2.12}, "Mo-rich": {"r²SCAN": 1.68, "PBEsol": 1.67, "RPBE": 1.5, "optB86b-vdW": 1.67}, "C-rich": {"r²SCAN": 2.1, "PBEsol": 2.12, "RPBE": 1.87, "optB86b-vdW": 2.12}}, "activation energy with equilibrium vacancies, eV": {"Mo-rich": {"r²SCAN": 4.06, "PBEsol": 3.84, "RPBE": 3.56, "optB86b-vdW": 3.86}, "C-rich": {"r²SCAN": 4.49, "PBEsol": 4.3, "RPBE": 3.93, "optB86b-vdW": 4.31}}, "binding energy of the lowest pair, eV": {"r²SCAN": 0.87, "PBEsol": 0.83, "RPBE": 0.8, "optB86b-vdW": 0.84}, "activation energy at a fixed concentration of vacancies, eV": {"r²SCAN": 2.39, "PBEsol": 2.18, "RPBE": 2.05, "optB86b-vdW": 2.19}, "r²SCAN binding energy of a pair 5.04 Å apart, partly with the quicker settings, eV": 0.04, "the path's highest hop that moves the guest": {"in which": "the guest moves 2.64 Å", "its top over the lowest pair, eV": {"r²SCAN": 1.9, "PBEsol": 1.92, "RPBE": 1.75, "optB86b-vdW": 1.9}}, "directions": "That barrier is for travel within the (0 0 1) plane or any equivalent. A vacancy that goes further than 5.1 Å from the guest wasn't tried, and might open more directions at that barrier.", "migration barrier in all three dimensions (an upper bound), eV": {"r²SCAN": 4.3, "PBEsol": 4.38, "RPBE": 3.96, "optB86b-vdW": 4.27}, "agreement": "r²SCAN, PBEsol, RPBE and optB86b-vdW put the migration barrier from 2.85 to 3.26 eV, a spread of 13% of r²SCAN's value."}, "rates": {"about": "Each is log₁₀ of a rate in s⁻¹, as ν exp(−E/kT) with that functional's energy. ν is 20 THz, the frequency in a sine-shaped well of the limiting hop's r²SCAN height, length and mass. That leaves out the entropy and the number of equivalent hops, which can add two or more decades, and an error of 0.1 eV is 0.75 decades at 400 °C.", "one pair's passages over the highest saddle": {"100 °C": {"r²SCAN": -30.7, "PBEsol": -27.2, "RPBE": -25.2, "optB86b-vdW": -27.6}, "400 °C": {"r²SCAN": -11.1, "PBEsol": -9.2, "RPBE": -8.0, "optB86b-vdW": -9.4}, "800 °C": {"r²SCAN": -2.0, "PBEsol": -0.8, "RPBE": -0.1, "optB86b-vdW": -0.9}}}, "the lowest form, in r²SCAN": {"form": "The guest is on a site of C, 0.67 Å from its centre. Empty or shared sites: Mo (1.5 Å from the guest), C (3.4 Å from the guest). An atom of Mo (2.5 Å from the guest) lies off the sites, 2.09 Å from an atom of C.", "guest's nearest atoms' distances, Å": {"Mo": [2.42, 2.43, 2.44, 2.45, 2.73, 2.75], "C": [2.43, 2.59, 2.66, 2.98, 3.05]}, "guest's Bader charge, e": -0.64, "guest's Bader volume, Å³": 16.3, "guest's moment, μB": 0.0, "relaxation volume, Å³": 14.3, "atoms around the guest (x y z from it, Å)": "Mo -1.59 1.49 -1.05; Mo 0.05 -1.36 2.01; C 0.05 0.53 -2.38; Mo 1.64 1.47 -1.04; Mo 0.39 -1.88 -1.53; C -1.42 -2.10 0.53; C 1.54 -2.12 0.50; Mo -1.45 1.32 1.89; Mo 1.51 1.32 1.89; C -2.90 0.50 0.47; C 2.97 0.50 0.48; Mo -2.85 -1.19 -0.94; C 0.03 0.46 3.25; Mo 2.97 -1.18 -0.88; C -1.43 3.01 0.47; C 1.51 3.01 0.46"}, "the highest saddle, in r²SCAN": {"on a hop in which": "an atom of C moves 1.67 Å", "that atom's nearest atoms' distances, Å": {"C": [1.9], "Mo": [2.08, 2.08, 2.15, 2.15, 2.47, 2.47]}, "guest's nearest atoms' distances, Å": {"Mo": [2.39, 2.39, 2.42, 2.42, 2.47, 2.47], "C": [2.84, 2.84, 2.85, 2.86, 3.01, 3.04, 3.09]}, "guest's Bader charge, e": -0.79, "guest's Bader volume, Å³": 16.2, "guest's moment, μB": 0.0, "relaxation volume, Å³": 18.8, "atoms around the guest (x y z from it, Å)": "Mo 1.44 1.02 -1.61; Mo 1.44 1.02 1.61; Mo -0.18 -1.85 -1.54; Mo -0.18 -1.85 1.54; Mo -1.72 0.92 -1.50; Mo -1.72 0.92 1.50; C -0.17 0.03 2.84; C -0.17 0.03 -2.84; C 1.31 -2.53 0.00; C 1.33 2.53 0.00; C -1.62 -2.54 0.00; C -1.65 2.55 0.00; C -3.09 0.05 0.00"}, "path": {"about": "Energies here are r²SCAN's with the quicker settings, over form A, which is the lowest with the final ones. These hops can be repeated without end, and each round advances the guest by 2.52 Å along [1 -1 0] on average.", "forms": {"A": {"energy, eV": 0.0, "form": "The guest is on a site of C, 0.67 Å from its centre. Empty or shared sites: Mo (1.5 Å from the guest), C (3.4 Å from the guest). An atom of Mo (2.5 Å from the guest) lies off the sites, 2.09 Å from an atom of C."}, "B": {"energy, eV": 0.44, "form": "The guest is on a site of C, 0.14 Å from its centre. Empty site: C (2.8 Å from the guest)."}, "C": {"energy, eV": 1.64, "form": "The guest is on a site of C, 0.33 Å from its centre. Empty or shared sites: C (2.6 Å from the guest), C (2.6 Å from the guest). An atom of C (3.2 Å from the guest) lies off the sites, 1.52 Å from an atom of C."}, "D": {"energy, eV": 3.09, "form": "The guest is on a site of C, 0.18 Å from its centre. Empty or shared sites: C (2.7 Å from the guest), C (4.9 Å from the guest). An atom of C (4.2 Å from the guest) lies off the sites, 1.62 Å from an atom of C."}, "E": {"energy, eV": 1.0, "form": "The guest is on a site of C, 0.01 Å from its centre. Empty site: C (5.0 Å from the guest)."}}, "hops": [{"from": "B", "to": "C", "in which": "an atom of C moves 1.68 Å", "top, eV": 2.24}, {"from": "C", "to": "B", "in which": "an atom of C moves 1.68 Å", "top, eV": 2.24}, {"from": "B", "to": "D", "in which": "an atom of C moves 1.67 Å", "top, eV": 3.24}, {"from": "D", "to": "E", "in which": "an atom of C moves 1.6 Å", "top, eV": 3.18}, {"from": "E", "to": "D", "in which": "an atom of C moves 1.6 Å", "top, eV": 3.18}, {"from": "D", "to": "B", "in which": "an atom of C moves 1.67 Å", "top, eV": 3.24}, {"from": "B", "to": "B", "in which": "the guest moves 2.64 Å", "top, eV": 1.83}]}, "notes_on_the_results": {"doubts": ["A host atom's hop limits the path, and atoms can take wrong sites well under its top. Cycles with two host atoms on wrong sites weren't tried, so the barrier is an upper bound.", "The host's atoms are arranged otherwise in the lowest pair than round the lone vacancy. The other methods take r²SCAN's choice for each, which may itself make their binding energies differ."]}, "run_times": ["r²SCAN relaxation of the perfect supercell, in our DFT code (128 atoms): 54 s on 16 vCPUs (AMD EPYC).", "r²SCAN single points at the full cutoff, on the fine mesh with a search for lower electronic states, and on the coarse mesh, in our DFT code, 2 runs (127 to 128 atoms): 450 to 509 s each on 16 vCPUs (AMD EPYC).", "single points in PBEsol, RPBE, optB86b-vdW, in our DFT code, 2 runs (127 to 128 atoms): 96 to 125 s each on 8 vCPUs (AMD EPYC).", "relaxations of a reference crystal or molecule in each functional, in our DFT code, 8 runs (1 to 8 atoms): 5 to 15 s each on 8 vCPUs (AMD EPYC, Intel Xeon).", "a search for forms and paths with the learned potential PET-OMat-S 1.0, which only proposes structures (127 atoms): 993 s on 8 vCPUs (AMD EPYC).", "a stretch of the search for the lowest path, which is many r²SCAN relaxations and elastic bands, in our DFT code (127 atoms): 173 s on one H100.", "r²SCAN single points at the full cutoff, on the fine mesh with a search for lower electronic states, and on the coarse mesh, in our DFT code, 6 runs (127 to 128 atoms): 33 to 71 s each on one H100.", "single points in PBEsol, RPBE, optB86b-vdW, in our DFT code, 2 runs (127 to 128 atoms): 13 to 40 s each on one H100.", "a search for single sites' forms with the learned potential PET-OMat-S 1.0, which only proposes structures, 2 runs (127 to 128 atoms): 77 to 516 s each on 4 vCPUs (AMD EPYC).", "r²SCAN relaxations of one site, in our DFT code, 2 runs (127 to 128 atoms): 56 to 76 s each on 8 vCPUs (AMD EPYC, AMD EPYC 9755)."]}